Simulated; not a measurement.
{"formula": "Ba3SrBr8", "space_group": "I4/mmm", "property": "electric field gradients and quadrupole couplings", "method": {"name": "r²SCAN+rVV10", "program": "dft", "known_error": "In our tests on 74 crystals, 83 quadrupole couplings of various elements lay typically 10% from the measured ones, and within 25% four times in five, though small ones can be far off."}, "notes": ["The gradients are for atoms at rest. Vzz is the tensor's principal value of largest size. A coupling is the size of eQVzz/h, for the isotope's tabulated quadrupole moment Q (Stone, IAEA, INDC(NDS)-0833, 2021). A site's number counts its element's sites in the structure's order.", "The remaining notes are on the crystal's structure and ground state.", "The gap of a halide in r²SCAN+rVV10 is typically 25 to 35% too narrow, by our tests."], "values": {"sites": {"Ba1": {"Vzz_1e21_V_per_m2": 1.18, "asymmetry": 0.0, "isotope": "137Ba", "quadrupole_coupling_size_MHz": 6.75, "highest_NQR_line_MHz": 3.38}, "Ba2": {"Vzz_1e21_V_per_m2": -0.56, "asymmetry": 0.0, "isotope": "137Ba", "quadrupole_coupling_size_MHz": 3.22, "highest_NQR_line_MHz": 1.61}, "Sr": {"Vzz_1e21_V_per_m2": 0.007, "asymmetry": 0.0, "isotope": "87Sr", "quadrupole_coupling_size_MHz": 0.055, "highest_NQR_line_MHz": 0.009}, "Br": {"Vzz_1e21_V_per_m2": 1.91, "asymmetry": 0.14, "Vzz_axis": "towards a neighbouring Sr", "isotope": "79Br", "quadrupole_coupling_size_MHz": 14.2, "highest_NQR_line_MHz": 7.14}}}, "structure": {"cell": {"a": 7.589, "c": 15.17}, "sites": [["Ba", "2a", 0, 0, 0], ["Ba", "4d", 0, 0.5, 0.25], ["Sr", "2b", 0, 0, 0.5], ["Br", "16m", 0.245, 0.245, 0.3773]], "relaxed_in": "r²SCAN+rVV10", "starting_structure": "a calculated one from the Alexandria database"}, "ground_state": {"method": "r²SCAN+rVV10", "program": "dft", "energy_above_hull_meV_per_atom": 30, "magnetic_order": "none"}, "notes_on_the_results": {"notes": ["Among the atoms of Br, Vzz lies along 4 different directions.", "By Löwdin's projections, Br's p orbital along the axis of Vzz holds 1.82 electrons, and the two across it 1.82 each on average. These counts move charge from anions to cations, so they compare only between sites with like neighbours, and to about 0.03 electron. In our tests an imbalance of under 0.2 electron followed the gradient poorly."]}, "run_times": {"this_property": ["r²SCAN+rVV10 single point with electric field gradients (12 atoms, 5×5×5 k-mesh): 21 s on 4 vCPUs (Intel Xeon).", "r²SCAN+rVV10 single point (12 atoms, 5×5×5 k-mesh): 35 s on 4 vCPUs (Intel Xeon).", "Together these used 3.7 vCPU-minutes."]}}